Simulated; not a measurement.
{"formula": "C12H24CdN10O10", "space_group": "P-1", "property": "relaxed structure and formation energy", "method": {"name": "r²SCAN+rVV10", "program": "dft", "known_error": "On molecular and organic crystals with hydrogen in our tests, none with a Hubbard U, it put 14 formation energies 0.1 eV per atom below their measured enthalpies, and made volumes 5% too small, on average. Its competing phases and elements may have used any of our builds. Put on one zero, their energies agreed within 0.13 meV per atom in nine of ten, but about one magnetic run in fifty ended in another state."}, "notes": ["The hull is built from a list of measured and predicted phases of these elements, in the same method. Most of those were relaxed by a learned potential and then loosely by DFT, which in a few left the potential's cell as it was.", "The formation energy leaves out zero-point energy, which matters with so much hydrogen.", "The cohesive energy is relative to free atoms, and not to free molecules.", "An organic compound can lie far above the hull and still keep, since its bonds change only over high barriers.", "The groups are judged by their atoms' distances, and leave out bonds to metals.", "A label such as C1 counts that element's sites, in the structure's order.", "The formation energy is relative to hcp Cd, graphite, O₂ molecules, N₂ molecules and H₂ molecules.", "Our list of phases has no other structure of this formula, so none was compared.", "In a crystal of molecules, the gap in r²SCAN+rVV10 was typically 35 to 45% narrower than by G₀W₀ in our tests."], "values": {"formation_energy_eV_per_atom": -0.496, "energy_above_hull_meV_per_atom": 164, "cohesive_energy_eV_per_atom": 4.47, "band_gap_eV": 3.66, "gap_is_direct": true, "least_direct_gap_eV": 3.66, "density_g_per_cm3": 1.94, "volume_Å3_per_atom": 8.74, "magnetic_order": "none", "covalent_groups_of_non_metals_per_formula_unit": {"C6H6N5O2": 2, "H2O": 6}, "dimensions_of_bonding": 0, "is_polar": false, "nearest_neighbours_Å": {"O–H": 0.98, "C–H": 1.08, "C–O": 1.23, "N–N": 1.31, "C–N": 1.33, "Cd–O": 2.26}, "neighbours": {"Cd": "6 O (2 at 2.26 and 4 at 2.31 Å) [CdO₆ octahedron, angles 86 to 94°]", "C1 and C3": "3 H at 1.08 to 1.09 Å and 1 N at 1.46 to 1.47 Å", "C2": "1 O at 1.23 Å, 1 N at 1.40 Å and 1 C at 1.42 Å", "C4": "1 N at 1.36 Å and 2 C at 1.38 and 1.42 Å", "C5": "1 O at 1.24 Å and 2 N at 1.37 and 1.39 Å", "C6": "2 N at 1.33 and 1.36 Å and 1 C at 1.38 Å", "O1 and O5": "1 C at 1.23 to 1.24 Å", "O2, O3 and O4": "2 H at 0.98 to 0.99 Å (105 to 109° apart) and 1 Cd at 2.26 to 2.31 Å", "N1 and N4": "3 C at 1.36 to 1.47 Å", "N2 and N3": "1 N at 1.31 to 1.35 Å and 1 C at 1.33 to 1.36 Å (N–N–C 106 to 107°)", "N5": "2 N at 1.31 and 1.35 Å (112° apart)", "H1, H9 and H11": "1 O at 0.98 Å, facing 1 O at 1.76 to 1.83 Å (O–H···O 163 to 174°)", "H2, H3, H5, H6, H7 and H12": "1 C at 1.08 to 1.09 Å", "H4": "1 O at 0.99 Å, facing 1 N at 1.72 Å (O–H···N 173°)", "H8 and H10": "1 O at 0.99 Å, facing 1 N at 1.77 to 1.81 Å (O–H···N 163 to 172°)"}, "lowest_mixture_of_other_formulas": [{"formula": "NH4CH2O2N", "space_group": "Ibam", "share_of_atoms": 0.675, "formation_energy_eV_per_atom": -0.731, "structure_is_from": "the Materials Project"}, {"formula": "C3H6N6", "space_group": "P2_1/c", "share_of_atoms": 0.132, "formation_energy_eV_per_atom": -0.23}, {"formula": "C", "share_of_atoms": 0.105}, {"formula": "CdCO3", "space_group": "R-3c", "share_of_atoms": 0.088, "formation_energy_eV_per_atom": -1.547, "structure_is_from": "the Materials Project"}], "energy_above_that_mixture_meV_per_atom": 164}, "structure": {"cell": {"a": 7.64, "b": 7.522, "c": 9.725, "alpha": 77.33, "beta": 82.2, "gamma": 66.24}, "sites": [["Cd", "1a", 0, 0, 0], ["C", "2i", 0.1181, 0.5218, 0.7581], ["C", "2i", 0.2135, 0.524, 0.5084], ["C", "2i", 0.2864, 0.0026, 0.3708], ["C", "2i", 0.354, 0.4282, 0.4081], ["C", "2i", 0.416, 0.2611, 0.6906], ["C", "2i", 0.4881, 0.7416, 0.5502], ["O", "2i", 0.068, 0.6749, 0.4825], ["O", "2i", 0.0788, 0.092, 0.7652], ["O", "2i", 0.2216, 0.6896, 0.0101], ["O", "2i", 0.2316, 0.0992, 0.0465], ["O", "2i", 0.446, 0.1905, 0.8165], ["N", "2i", 0.2559, 0.4306, 0.6483], ["N", "2i", 0.3681, 0.4713, 0.2652], ["N", "2i", 0.3815, 0.7999, 0.6648], ["N", "2i", 0.4571, 0.8266, 0.4118], ["N", "2i", 0.4742, 0.6662, 0.7755], ["H", "2i", 0.006, 0.1889, 0.6874], ["H", "2i", -0.0082, 0.4867, 0.7648], ["H", "2i", 0.0764, 0.6809, 0.7302], ["H", "2i", 0.185, -0.0108, 0.7209], ["H", "2i", 0.1851, 0.4685, 0.8584], ["H", "2i", 0.1852, 0.9641, 0.3269], ["H", "2i", 0.2195, 0.0657, 0.464], ["H", "2i", 0.2719, 0.6224, 0.1041], ["H", "2i", 0.2905, 0.1466, 0.9583], ["H", "2i", 0.3302, 0.6718, 0.9396], ["H", "2i", 0.3383, 0.9941, 0.0973], ["H", "2i", 0.3262, 0.1091, 0.2922]], "relaxed_in": "r²SCAN+rVV10", "before_relaxation": {"source": "a measured one from the Crystallography Open Database", "space_group": "P-1", "cell": {"a": 7.733, "b": 7.844, "c": 9.906, "alpha": 75.72, "beta": 80.98, "gamma": 65.01}, "sites": [["Cd", "1a", 0, 0, 0], ["C", "2i", 0.1226, 0.5132, 0.756], ["C", "2i", 0.2159, 0.5221, 0.5063], ["C", "2i", 0.2871, 0.004, 0.3742], ["C", "2i", 0.3565, 0.4278, 0.4071], ["C", "2i", 0.4184, 0.259, 0.6869], ["C", "2i", 0.4868, 0.7402, 0.5522], ["O", "2i", 0.0718, 0.6706, 0.4805], ["O", "2i", 0.0736, 0.0841, 0.7668], ["O", "2i", 0.2203, 0.6978, 0.0116], ["O", "2i", 0.2315, 0.0883, 0.0418], ["O", "2i", 0.4457, 0.1886, 0.8115], ["N", "2i", 0.2586, 0.4274, 0.6451], ["N", "2i", 0.369, 0.4722, 0.265], ["N", "2i", 0.3799, 0.7987, 0.6645], ["N", "2i", 0.4558, 0.826, 0.4146], ["N", "2i", 0.4733, 0.6643, 0.7756], ["H", "2i", 0.008, 0.173, 0.703], ["H", "2i", 0.0258, 0.459, 0.7787], ["H", "2i", 0.0602, 0.6526, 0.7237], ["H", "2i", 0.169, 0.001, 0.729], ["H", "2i", 0.1912, 0.4852, 0.8393], ["H", "2i", 0.1934, 0.9748, 0.3387], ["H", "2i", 0.2298, 0.0628, 0.4557], ["H", "2i", 0.265, 0.639, 0.0908], ["H", "2i", 0.283, 0.133, 0.9678], ["H", "2i", 0.316, 0.674, 0.953], ["H", "2i", 0.323, 0.997, 0.086], ["H", "2i", 0.3257, 0.0932, 0.3012]]}}, "measured": ["Measured at 100 K: a = 7.733 Å, b = 7.844 Å, c = 9.906 Å, α = 75.72°, β = 80.98° and γ = 65.01° (Inorganica Chimica Acta, 2009; COD 1500027). The relaxed volume is 5.4% smaller. In the measured cell, the relaxed fractional coordinates put every atom but H within 0.11 Å of its measured place, and every H within 0.32 Å. A measured place of H is often rough, above all where it was found with X-rays, which hardly see H and put it too near the atom that it is bonded to."], "notes_on_the_results": {"notes": ["DFT reaches this structure both by itself and after a learned potential has taken the relaxation's first steps. No distortion of lower symmetry was looked for, except any that an order of spins or orbitals brings, so the crystal may be unstable against one.", "Its volume ends 5% smaller than in the measured structure from which it began. The calculation leaves out thermal and zero-point expansion.", "The strongest bonds, judged by their lengths, form separate CdO₆H₁₂ and C₆H₆O₂N₅ groups, and the shortest contact between those is N–H at 1.72 Å. Between atoms other than H it is O–N at 2.71 Å.", "No moments survive from a start with parallel spins.", "The band gap is direct, at the zone-boundary point k = (0, 0, 0.5). The valence bands are as high at Γ, to within 0.01 eV. Here k is in the reciprocal axes of the conventional cell."]}, "run_times": {"relaxation_and_ground_state": ["The learned potential PET-MAD, first guess at the structure, which DFT may not use (57 atoms): 53 s on 4 vCPUs (Intel Xeon).", "r²SCAN+rVV10 single point, 2 runs (57 atoms, 18 k-points, spin-polarised): 12 to 13 s each on 16 vCPUs (AMD EPYC).", "r²SCAN+rVV10 relaxation, 4 runs (57 atoms): from 14 s (3×3×3 k-mesh, 2 steps) to 46 s (18 k-points, 18 steps) on 16 vCPUs (AMD EPYC), summing to 1.8 min.", "r²SCAN+rVV10 single point with band energies, 2 runs (57 atoms, 3×3×3 k-mesh): 11 s (bands at 14 k-points) and 25 s (bands at 106 k-points) on 16 vCPUs (AMD EPYC).", "Together these used 48 vCPU-minutes."]}}